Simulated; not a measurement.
{"formula": "La2RhIr3", "space_group": "R-3m", "property": "orbital make-up of the electronic states", "method": {"name": "r²SCAN, with Löwdin's projections of the states", "program": "our DFT code", "known_error": "In our tests on 61 crystals, our DFT code and VASP agreed within 0.05 eV on a centre and 1 point on a share nine times in ten, but another choice of orbitals often changes a share by 10 to 60% of itself, and typically moves a centre by 0.1 eV, or by 0.3 for an early metal's d and 0.7 for a metal's p."}, "notes": ["Our DFT code projects the states on free atoms' orbitals, made orthogonal by Löwdin's method, and our own script averages over energy, so counts and shares are approximate.", "A shell's centre is the mean energy of the middle 80% of its filled states, over all its element's atoms, and its marks are the means around their 10% and 90% points. Its count includes its share of the bonds, so a formally empty shell has one too.", "Energies are from the Fermi level, and states are counted down to −12 eV, or −17 for La 5d. A shell may have gaps between its marks, so its centre is a mean and needn't be a level. Weight in a distant band can pull a mark far out, and the centre too.", "Densities of states are of both spins, and are converged to about 5%, except beside narrow peaks and in dips. Those at the Fermi level are averaged over about 0.1 eV, so beside a steep edge they take in its tail.", "The rest of the states lies in shells that aren't named, such as most elements' outer s, or in no orbital, as between the atoms. Most metals' empty p shells aren't projected on, so their neighbours' counts and shares take in part of that weight.", "The d shell of La is wide enough to take in part of the neighbours' states, so its weight in the filled states and at the Fermi level can be too high.", "The f shell of La is empty in the free atom, so its count is mixed in from other states, and its weight in the filled states and at the Fermi level depends much on the projection.", "These states are calculated without spin–orbit coupling, which would split Ir 5d."], "structure": {"cell": {"a": 5.429, "c": 13.36}, "sites": [["La", "6c", 0, 0, 0.3755], ["Rh", "3a", 0, 0, 0], ["Ir", "9d", 0.5, 0, 0.5]], "relaxed_in": "r²SCAN", "starting_structure": "a calculated one from the Alexandria database"}, "values": {"filled_shells": {"La 5d": {"electrons_per_atom": 2.2, "centre_eV": -2.98, "lower_mark_eV": -5.4, "upper_mark_eV": -0.9}, "La 4f": {"electrons_per_atom": 0.3, "centre_eV": -1.97, "lower_mark_eV": -4.2, "upper_mark_eV": -0.5}, "Rh 4d": {"electrons_per_atom": 8.2, "centre_eV": -2.44, "lower_mark_eV": -4.5, "upper_mark_eV": -0.8}, "Ir 5d": {"electrons_per_atom": 7.9, "centre_eV": -2.66, "lower_mark_eV": -4.7, "upper_mark_eV": -0.7}}, "states_at_the_fermi_level_per_eV_per_atom": 0.36, "mean_states_per_eV_per_atom_in_ranges_from_the_fermi_level": {"−1.5 to 0 eV": 1.22, "−0.3 to 0 eV": 0.81, "0 to 0.3 eV": 0.4, "0 to 1.5 eV": 0.55}, "shares_at_the_fermi_level_percent": {"Ir 5d": 61, "La 5d": 16, "Rh 4d": 14, "La 4f": 2, "the rest": 7}, "states_at_the_fermi_level_per_eV_per_atom_of_its_element": {"La 5d": 0.17, "La 4f": 0.027, "Rh 4d": 0.31, "Ir 5d": 0.44}}, "ground_state": {"method": "r²SCAN", "program": "our DFT code", "energy_above_hull_meV_per_atom": 0, "magnetic_order": "none"}, "notes_on_the_results": {"notes": ["Within 1.5 eV of the Fermi level the density of states, per eV and atom and averaged over about 0.1 eV, is highest (2.42) at −1.05 eV. It stays above half of that from −1.28 to −0.78 eV. Within 1.5 eV of the Fermi level it is lowest (0.33) at +0.05 eV.", "The remaining notes are on the crystal's structure and ground state.", "Spin–orbit coupling takes the ground state's density of states at the Fermi level from 0.36 to 0.49 per eV per atom."]}, "run_times": {"this_property": ["Our DFT code, r²SCAN single point with density of states (6 atoms, 8×8×8 k-mesh, 15×15×15 k-mesh for the density of states): 16 s on 16 vCPUs (AMD EPYC)."]}}